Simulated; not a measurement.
{"formula": "AgHfF5", "space_group": "Immm", "property": "phonon spectrum", "method": {"name": "harmonic phonons by finite displacements in r²SCAN", "program": "Our DFT code for the forces and phonopy 4.13 for the interpolation, with our own scripts for the force constants and sums", "known_error": "In our tests of r²SCAN, 11 of 136 crystals with a measured structure had an imaginary mode, and in 7 crystals whose lowest mode was at 20i to 73i cm⁻¹, VASP's lay within 9 cm⁻¹ of it."}, "notes": ["The force constants are from frozen waves at 12 distinct wavevectors, on a superlattice that is at least 16 Å across.", "The LO–TO splitting is from Born charges and ε∞ found by perturbation theory in our DFT code with r²SCAN.", "The optical frequencies at Γ are without the shift of the longitudinal modes.", "The zone's boundary is listed only where a wave doubles the cell.", "The dispersion's lines are in the reciprocal axes of the conventional cell, and run from Γ up to the wave that doubles the primitive cell. A point with * is interpolated, which is least sure for the lowest branches, and can make a real mode imaginary. At ζ = 0 the longitudinal modes have their shift for that direction.", "A negative frequency is an imaginary one.", "Wavevectors q are in the reciprocal axes of the conventional cell.", "The values leave out spin–orbit coupling.", "The remaining notes are on the crystal's structure and ground state.", "r²SCAN puts Cu's and Ag's filled d levels too high, so such a compound's gap is typically 1 to 2 eV too narrow, and can close."], "caution": "Some of these results are doubtful; see the notes after them.", "structure": {"cell": {"a": 4.124, "b": 6.981, "c": 8.601}, "sites": [["Ag", "2a", 0, 0, 0], ["Hf", "2c", 0.5, 0.5, 0], ["F", "2d", 0.5, 0, 0.5], ["F", "4h", 0, 0.284, 0.5], ["F", "4i", 0, 0, 0.2711]], "relaxed_in": "r²SCAN", "starting_structure": "a calculated one from the Alexandria database"}, "values": {"has_imaginary_modes": true, "most_imaginary_frequency_cm-1": -19, "most_imaginary_at": "Γ", "highest_frequency_cm-1": 657, "optical_frequencies_at_gamma_cm-1": [-19, 38, 66, 83, 119, 127, 134, 142, 146, 160, 194, 207, 235, 472, 482, 503, 516, 616], "highest_longitudinal_frequency_at_gamma_cm-1": 623, "frequencies_at_zone_boundary_cm-1": {"q = (1/2, 1/2, 0)": [-17, 36, 37, 46, 48, 86, 92, 102, 124, 148, 167, 179, 222, 235, 240, 250, 496, 502, 516, 545, 655], "q = (0, 0, 1)": [2, 13, 23, 27, 39, 70, 79, 127, 128, 131, 145, 153, 159, 211, 219, 232, 474, 482, 528, 562, 615], "q = (1/2, 0, 1/2)": [14, 26, 41, 54, 74, 90, 91, 92, 116, 154, 170, 173, 223, 232, 237, 246, 466, 519, 523, 544, 657], "q = (0, 1/2, 1/2)": [24, 36, 45, 50, 65, 73, 73, 119, 120, 121, 132, 139, 184, 198, 221, 233, 474, 482, 514, 599, 614]}, "dispersion_cm-1": {"(ζ, 0, 0)": {"ζ = 0": [-19, 0, 0, 0, 41, 66, 101, 119, 127, 134, 142, 160, 194, 207, 235, 235, 472, 503, 516, 566, 616], "ζ = 1/4*": [-14, 15, 41, 55, 67, 76, 89, 97, 127, 146, 159, 172, 217, 217, 231, 240, 470, 506, 515, 560, 639], "ζ = 1/2": [-8, 20, 36, 39, 54, 87, 92, 99, 126, 155, 176, 180, 225, 231, 236, 250, 466, 516, 519, 545, 656], "ζ = 3/4*": [13, 30, 35, 52, 60, 81, 85, 110, 127, 145, 164, 173, 195, 220, 224, 232, 470, 514, 523, 552, 635], "ζ = 1": [2, 13, 23, 27, 39, 70, 79, 127, 128, 131, 145, 153, 159, 211, 219, 232, 474, 482, 528, 562, 615]}, "(0, ζ, 0)": {"ζ = 0": [-19, 0, 0, 0, 38, 83, 93, 124, 127, 134, 142, 146, 160, 207, 211, 235, 482, 503, 516, 572, 616], "ζ = 1/4*": [-9, 16, 17, 28, 41, 79, 87, 125, 126, 126, 133, 142, 176, 208, 212, 235, 482, 501, 518, 571, 616], "ζ = 1/2": [4, 25, 35, 50, 53, 66, 74, 119, 125, 127, 132, 143, 183, 211, 212, 235, 482, 494, 522, 568, 615], "ζ = 3/4*": [17, 24, 33, 40, 40, 71, 75, 126, 128, 131, 133, 144, 175, 212, 216, 234, 481, 482, 526, 564, 614], "ζ = 1": [2, 13, 23, 27, 39, 70, 79, 127, 128, 131, 145, 153, 159, 211, 219, 232, 474, 482, 528, 562, 615]}, "(0, 0, ζ)": {"ζ = 0": [-19, 0, 0, 0, 38, 66, 83, 119, 134, 142, 146, 149, 160, 194, 218, 235, 472, 482, 503, 616, 623], "ζ = 1/4*": [-13, 7, 13, 37, 45, 67, 82, 120, 131, 136, 146, 150, 159, 195, 218, 234, 472, 482, 504, 609, 623], "ζ = 1/2": [-8, 12, 29, 32, 68, 74, 81, 118, 123, 129, 145, 153, 159, 199, 221, 230, 473, 482, 510, 594, 621], "ζ = 3/4*": [-3, 14, 28, 37, 53, 69, 80, 122, 127, 129, 145, 154, 159, 205, 224, 228, 474, 482, 520, 574, 617], "ζ = 1": [2, 13, 23, 27, 39, 70, 79, 127, 128, 131, 145, 153, 159, 211, 219, 232, 474, 482, 528, 562, 615]}}, "density_of_states": {"bin_width_cm-1": 40, "percent_of_modes": [11, 15, 13, 12, 8, 15, 2, 0, 0, 0, 0, 3, 8, 5, 2, 3, 2], "percent_imaginary": 0.7}, "mean_frequency_cm-1": null, "zero_point_energy_meV_per_atom": null, "vibrational_entropy_J_per_K_mol_atoms": null, "isochoric_heat_capacity_J_per_K_mol_atoms": null}, "ground_state": {"method": "r²SCAN", "program": "our DFT code", "energy_above_hull_meV_per_atom": 86, "magnetic_order": "none"}, "notes_on_the_results": {"notes": ["There are imaginary modes at 4 of the 12 wavevectors that were calculated. The lowest calculated mode is 19i cm⁻¹ at Γ. It has 100% of its kinetic energy on F. F moves furthest. So the crystal would probably distort at 0 K, unless zero-point motion prevents it. Heat can make such a structure stable, which harmonic phonons can't show.", "The sums over the modes don't count as values, since they need every mode to be real. With every imaginary mode, which is 0.7% of all, taken as a real one of the same size, the sums over the zone give a mean frequency of 221 cm⁻¹, a zero-point energy of 41.1 meV per atom, and at 298 K an entropy of 36.0 and a heat capacity of 21.8 J/(K·mol of atoms). The lowest gap in the spectrum runs from 251 to 466 cm⁻¹."]}, "run_times": {"this_property": ["Our DFT code, r²SCAN single point, 11 runs (7 atoms, 192 k-points): 12 to 31 s each on 4 vCPUs (AMD EPYC), summing to 4.8 min.", "Our DFT code, r²SCAN single point, 68 runs: from 10 s (14 atoms, 96 k-points) to 32 s (28 atoms, 48 k-points) on 16 vCPUs, summing to 24 min.", "Our DFT code, r²SCAN DFPT permittivity and Born charges with their ground state (7 atoms, 80 k-points, further k-points of its own for the field's response): 18 s on 4 vCPUs (AMD EPYC).", "phonopy, phonon spectrum and thermal properties from given force constants (7 atoms): 3 s on 4 vCPUs (AMD EPYC).", "phonopy, phonon density of states from given force constants (7 atoms): 2 s on 4 vCPUs (AMD EPYC).", "phonopy, phonon dispersion from given force constants (7 atoms): 2 s on 4 vCPUs (AMD EPYC).", "Together these used 6.8 vCPU-hours."]}}